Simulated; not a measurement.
{"formula": "Tl2SnCl6", "space_group": "Fm-3m", "property": "large polarons", "method": {"name": "r²SCAN+rVV10, by Fröhlich's model and Feynman's solution of it, from the band masses, the Born charges and the vibrations at Γ, with the response to a field in r²SCAN", "program": "dft", "known_error": "In our tests on six simple semiconductors and halides, the electrons' coupling lay within 20% of the value that follows from measurements in five (listed by Devreese, arXiv:cond-mat/0004497) and was half of it in CuCl (whose measured phonon we took from memory), and holes, edges of d or f bands and compounds of Pb, Bi or Po weren't tested."}, "notes": ["Spin–orbit coupling is left out. Where an edge is made of the levels of Tl or Sn, other than s levels, it can change that carrier's mass severalfold, and the other values change with the mass.", "Masses are in electron masses, at the polar phonons' energy from each band edge, and α is the Fröhlich coupling. The model leaves out short-range forces, which can trap a carrier whatever its α.", "The remaining notes are on the crystal's structure and ground state.", "Without spin–orbit coupling, the gap in r²SCAN+rVV10 of a halide of Tl or Pb is typically about 10% too narrow."], "caution": "Some of these results are doubtful; see the notes after them.", "values": {"electron_frohlich_coupling": null, "electron_polaron_binding_meV": null, "electron_polaron_mass_m_e": null, "hole_frohlich_coupling": null, "hole_polaron_binding_meV": null, "hole_polaron_mass_m_e": null, "mean_longitudinal_polar_phonon_meV": null}, "structure": {"cell": {"a": 9.87}, "sites": [["Tl", "8c", 0.25, 0.25, 0.25], ["Sn", "4a", 0, 0, 0], ["Cl", "24e", 0.247, 0, 0]], "relaxed_in": "r²SCAN+rVV10", "starting_structure": "a measured one from the Crystallography Open Database"}, "ground_state": {"method": "r²SCAN+rVV10", "program": "dft", "energy_above_hull_meV_per_atom": 0, "magnetic_order": "none"}, "notes_on_the_results": {"notes": ["A polar vibration is so soft that the coupling depends on small errors in the forces. The lowest polar one lies at 35 cm⁻¹, and its kinetic energy is 45% Tl, 35% Cl and 20% Sn. Adding (2.5 meV)² to the square of each vibration's energy changes the coupling by more than our limit of 8%.", "ε∞ is 3.75 and ε₀ is 18.4, and 1/ε∞ − 1/ε₀, as a mean over directions, is 0.213. The longitudinal polar modes that screen most lie between 8 and 41 meV. One mean stands for them only roughly. Of all this, only ε∞ counts as a value.", "Electrons, at Γ: the conductivity mass is 0.43, and α uses ⟨√m⟩² = 0.43. Summed over the polar modes, α is 4.65, and with a mean phonon of 14 meV the length √(ħ/2mω) is 25.5 Å. The polaron is bound by 67.8 meV, and its mass is 1.4. None of these numbers for the electrons counts as a value, since they rest on that soft vibration.", "Holes, at X: the conductivity mass is 1.1, and α uses ⟨√m⟩² = 1.2, over 2 bands. Summed over the polar modes, α is 7.69, and with a mean phonon of 14 meV the length √(ħ/2mω) is 15.4 Å. The polaron is bound by 125 meV, and its mass is 49. With the band's anisotropy, the coupling is taken to add to the polaron's mass as α = 8.50 would in a round band. The bands' mixing, which is left out, would make the polaron heavier. By direction and band, the masses run from about 0.55 to 2.0 or more, so one mass stands for them only roughly. The polaron's binding and mass are unsure, since so strongly coupled a carrier may well trap itself and hop, which a large polaron's model doesn't describe. At 0.64 Å⁻¹ from this edge the band is still within 0.04 eV of it, where even the heaviest fitted mass would put it 0.77 eV away. So the band is flatter along that way than the model takes it to be, or has another valley there, and these carriers' values are rough. None of these numbers for the holes counts as a value, since they rest on that soft vibration.", "The lowest vibration at Γ, at 17 cm⁻¹, is too near zero to tell whether the crystal would distort."]}, "run_times": {"this_property": ["r²SCAN+rVV10 finite-difference Γ-point phonons with their ground state (9 atoms, 4×4×4 k-mesh): 28 s on 16 vCPUs (Intel Xeon).", "r²SCAN DFPT permittivity and Born charges with their ground state (9 atoms, 4×4×4 k-mesh, further k-points of its own for the field's response): 22 s on 4 vCPUs (AMD EPYC).", "r²SCAN+rVV10 single point with band energies, 2 runs (9 atoms, 4×4×4 k-mesh): 15 s (bands at 49 k-points) and 17 s (bands at 56 k-points) on 4 vCPUs (Intel Xeon).", "Together these used 11 vCPU-minutes."]}}